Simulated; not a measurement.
{"series": "Guests put into the same voids of amorphous MoN, in which only the guest changes", "guest": "Ir", "host": "amorphous MoN", "what": "One extra Ir atom, put in turn into each cell's roomiest void and the roomiest that lies 4.5 Å or more from that, and the lowest way that was found out of the place in which it comes to rest. That can be the site of a host atom, which it has pushed away. These are single hops, often uphill or with neighbours moving too, and not a path across the film.", "method": "Plane-wave PAW DFT in our DFT code, in neutral cells at the host's own lattice, with a Gaussian smearing of 0.1 eV and no vibrational terms. r²SCAN relaxed the atoms to about 0.025 eV/Å, and ran climbing-image elastic bands to 0.06, at the one k-point (¼, ¼, ¼) and without the program's default test that a top has only one unstable direction. Its energies are single points with a search for lower electronic states, on a shifted 2×2×2 mesh, with a smooth cutoff centred on 570 eV, and are extrapolated to no smearing. PBEsol and RPBE have the same structures, scaled to the host's volume in that functional, with no relaxation or search of their own, so a very low barrier can come out negative. They start from r²SCAN's state, or for a foreign guest from V to Ni afresh, with a moment on it.", "search": "The learned potential PET-MAD-S 1.6 let the guest fall, up to six times, to any lower state that it found within 2 Å or behind a barrier under 0.3 eV. It then pulled it in up to 16 directions until it rested in a well 2 Å or more away, and relaxed up to six of those paths. r²SCAN ran up to four of the lowest. From r²SCAN's start, another learned potential then made bands to up to 32 points around the guest, and r²SCAN ran up to three of the lowest. Where r²SCAN met a lower start, both searches proposed again from there, for up to six rounds in all. r²SCAN's lowest band from the last start that moves the guest 1.8 Å or more is given, with any that ends in a well preferred. In 1 of the voids a like guest's result pointed to a much lower path or site, so its path, or its whole structure with this guest in its place, was tried too, with more rounds from any lower start. ", "definitions": "The solution energy is the cell's with the guest, less the host's and that of an atom of the guest's element. Where the host relaxed to a lower state once the guest was taken out, that state is the reference (host_settled_by_eV). The barrier is the path's top over its start, and the top over the element is the sum of those two. Any settling of the glass along the path counts in its top and end. Where the guest's resting place includes the chief moves of a still lower state, which the same cell reached once a guest was taken out in another run, that one is the reference (host_settled_in_another_run_by_eV). An element's reference is its crystal, relaxed in each functional: face-centred cubic Ir. A rate is (kT/h) exp(−barrier/kT), with that prefactor assumed, for a guest that is already at the start. It ignores the hop back, and so is no rate of diffusion. Neighbours lie within 0.45 Å of the sum of the two covalent radii. Charges and volumes are Bader's, and are null where the program warned of unstable basins at or beside the guest, and for Be, whose charges proved erratic. Moments are Hirshfeld's, and in a host that is otherwise no magnet a small one on the cell alone may be an artefact. atoms_near lists those within 3.6 Å of the guest, by their x, y and z from it in Å. band is at the one k-point, and gives each image's distance of the guest from its start in Å, and its energy in eV. Of the other bands, an unfinished one was usually stopped as too high, so its top is no saddle, and one to no well ends under 0.05 eV below its top. band's_warnings are the program's own codes. estimated_change_at_a_relaxed_volume_eV comes from the pressures and the bulk modulus, and isn't included in any value.", "lab_check": "This missed its check. It rests on three loose measurements of Cu's activation energy, with a mark of 25% on average. The last probably includes the energy of solution, and our mean top over the element is 58% under it. We found no value that we could use for amorphous Ta–N, Ta–Si–N, Ti–Si–N, W–N or a carbide. In 32 scored cases in metallic glasses the same barrier was on average 53% off, and too low in all. So these single hops' barriers and rates shouldn't be taken for those of long-range diffusion. No solution energy was checked.", "known_errors": "Sites differ, so in nitrides and carbides a case's mean solution energy has a standard error of about 0.24 eV (34% of its typical size), and its mean barrier one of 0.23 eV (18%). In other hosts those are 0.16 eV (26%) and 0.18 eV (16%). A missed path leaves a barrier too high, and a missed site leaves a solution energy too high and usually its barrier too low. A settling of the glass that no run exposed counts as binding, and leaves a solution energy too low. The later rounds of the search lowered the first round's top by over 0.1 eV in 161 of 791 voids. In 5% of hops the motion across the top is chiefly the host's, so the barrier of the guest's own step may differ. In 15 cases, a search twice as hard from another seed moved 90 solution energies by a mean of 0.24 eV (31% of their mean size): 22 down and 14 up by over 0.1 eV, and at worst by 2.0. It moved 88 barriers by a mean of 0.29 eV (22% of their mean size): 22 down and 24 up by over 0.1 eV, and at worst by 2.5. It moved those 15 cases' mean barriers by a mean of 0.16 eV (12% of their mean size). Going from the one k-point to the mesh moved 1309 barriers of voids and vacancies by a mean of 0.05 eV (5% of their mean size), and a 3×3×3 mesh then moved 16 voids' barriers by a mean of 0.02 eV (1% of their mean size). VASP's r²SCAN, on the same structures, differed from 23 barriers by a mean of 0.005 eV (0.5% of their mean size). The test of a top's order left 13 voids' barriers unchanged, 12 of them in metallic glasses. Three more, in trial cells of nitrides, gave no comparison, as the repeat found a lower start. No larger cell was tried.", "the_host": {"cells": "3 periodic cells with no surface, chosen from four or five for a low energy and no strong Bragg peak, though so small a cell can be partly ordered or demixed. Learned potentials quenched them from the melt (NEP89, under 1 GPa, at about 400 K/ps; PET-MAD-S 1.6 at about 200 K/ps), with springs to keep hot anions from pairing. The learned PET-MAD-S 1.6 annealed each briefly and kept whichever of 430 or more local disturbances, swaps of unlike atoms among them, lowered it, and r²SCAN relaxed it to about zero stress. Such a glass can still settle further, and a deposited film can be more porous, less pure or crystalline.", "atoms_in_a_cell": {"Mo": 56, "N": 56}, "in_r²SCAN_without_spin": {"density_g_cm3": 7.95, "one_cell's_rough_bulk_modulus_GPa": 240, "states_at_the_Fermi_level_per_eV_and_atom": 0.39, "mean_Bader_charges_e": {"Mo": 1.4, "N": -1.4}}}, "over_the_voids": {"solution_energy_eV": {"count": 6, "mean": {"PBEsol": 0.84}, "r²SCAN's_range": [0.59, 1.62], "r²SCAN's_standard_error": 0.16, "methods'_agreement_beyond_0.05_eV": {"on_each_member's_sign": {"agree": 6, "disagree": 0}, "on_each_pair's_order": {"agree": 11, "disagree": 2, "too_close_to_tell": 2}}}, "barrier_eV": {"count": 6, "mean": {"r²SCAN": 1.45, "PBEsol": 1.42}, "r²SCAN's_range": [0.97, 1.83], "r²SCAN's_standard_error": 0.12, "methods'_agreement_beyond_0.05_eV": {"on_each_member's_sign": {"agree": 6, "disagree": 0}, "on_each_pair's_order": {"agree": 10, "disagree": 2, "too_close_to_tell": 3}}}, "top_over_the_element_eV": {"count": 6, "mean": {"r²SCAN": 2.54, "PBEsol": 2.27}, "r²SCAN's_range": [2.21, 2.81], "r²SCAN's_standard_error": 0.08, "methods'_agreement_beyond_0.05_eV": {"on_each_member's_sign": {"agree": 6, "disagree": 0}, "on_each_pair's_order": {"agree": 7, "disagree": 2, "too_close_to_tell": 6}}}}, "voids": [{"cell": 1, "took_the_site_of_a_host_atom": "N", "solution_energy_eV": {"r²SCAN": 0.59, "PBEsol": 0.15, "RPBE": 0.82}, "barrier_eV": {"r²SCAN": 1.62, "PBEsol": 1.51, "RPBE": 1.65}, "top_over_the_element_eV": {"r²SCAN": 2.21, "PBEsol": 1.66, "RPBE": 2.47}, "end_over_start_eV": {"r²SCAN": 1.35, "PBEsol": 1.28, "RPBE": 1.41}, "log10_of_the_hop's_rate_per_s": {"100 °C": {"r²SCAN": -9.0, "PBEsol": -7.5, "RPBE": -9.4, "spread": 1.9}, "400 °C": {"r²SCAN": 1.0, "PBEsol": 1.8, "RPBE": 0.8, "spread": 1.0}}, "in_r²SCAN": {"start's_distance_from_the_void_Å": 1.6, "at_the_start": {"neighbours": {"Mo": {"count": 7, "shortest_Å": 2.4, "mean_Å": 2.73}}, "charge_e": -0.83, "volume_Å³": 20.3, "moment_μB": 0.0}, "host_atoms_displaced_over_1_Å_at_the_start": {"N": 3}, "rise_in_the_cell's_pressure_on_insertion_GPa": -0.13, "estimated_change_at_a_relaxed_volume_eV": {"solution_energy": 0.0, "barrier": 0.0}, "at_the_top": {"neighbours": {"Mo": {"count": 7, "shortest_Å": 2.66, "mean_Å": 2.83}, "N": {"count": 3, "shortest_Å": 2.04, "mean_Å": 2.08}}, "charge_e": 0.09, "volume_Å³": 17.2, "moment_μB": 0.0}, "moving_most_across_the_top": "Mo, 2.7 Å from the guest", "at_the_end": {"neighbours": {"Mo": {"count": 7, "shortest_Å": 2.65, "mean_Å": 2.85}, "N": {"count": 4, "shortest_Å": 1.99, "mean_Å": 2.11}}, "charge_e": 0.33, "volume_Å³": 16.4, "moment_μB": 0.0}, "jump_Å": 2.1, "neighbours_left_behind": 4, "other_atoms_that_moved_over_1_Å": [], "band": [[0.0, 0.0], [0.3, 0.27], [0.8, 0.94], [1.4, 1.21], [1.7, 1.35], [1.9, 1.59], [2.0, 1.51], [2.1, 1.38]], "other_bands'_tops_eV": ["1.59", "1.59", "1.79", "1.92 (unfinished)", "2.04 (unfinished)"], "moved_with_spin": false, "rise_in_the_cell's_pressure_from_start_to_top_GPa": -0.21}}, {"cell": 1, "solution_energy_eV": {"r²SCAN": 1.19, "PBEsol": 1.11, "RPBE": 1.34}, "end_over_start_eV": {"r²SCAN": -0.21, "PBEsol": -0.45, "RPBE": -0.26}, "log10_of_the_hop's_rate_per_s": {"100 °C": {"r²SCAN": -5.8, "PBEsol": -3.1, "RPBE": -4.1, "spread": 2.7}, "400 °C": {"r²SCAN": 2.8, "PBEsol": 4.3, "RPBE": 3.7, "spread": 1.5}}, "in_r²SCAN": {"start's_distance_from_the_void_Å": 0.8, "at_the_start": {"neighbours": {"Mo": {"count": 6, "shortest_Å": 2.57, "mean_Å": 2.75}, "N": {"count": 3, "shortest_Å": 1.99, "mean_Å": 2.06}}, "charge_e": 0.16, "volume_Å³": 16.4, "moment_μB": 0.0, "atoms_near": "N 1.48 0.95 -0.92; N 0.44 -1.67 1.14; N -2.06 -0.19 0.54; Mo 2.39 -0.71 0.65; Mo -1.57 -2.05 -0.07; Mo -2.05 1.71 -0.21; N -1.86 0.71 -1.98; Mo 0.54 -2.06 -1.87; Mo 0.49 2.63 -0.96; N -0.34 2.74 0.86; Mo 0.40 -0.70 2.86; N 0.51 -0.40 -2.99; N -1.12 0.75 2.97; N 2.60 -1.74 -1.14; N -1.74 -1.98 -2.05"}, "host_atoms_displaced_over_1_Å_at_the_start": {}, "rise_in_the_cell's_pressure_on_insertion_GPa": 2.06, "estimated_change_at_a_relaxed_volume_eV": {"solution_energy": -0.08, "barrier": 0.03}, "at_the_top": {"neighbours": {"Mo": {"count": 6, "shortest_Å": 2.53, "mean_Å": 2.74}, "N": {"count": 2, "shortest_Å": 1.99, "mean_Å": 2.06}}, "charge_e": -0.04, "volume_Å³": 17.4, "moment_μB": 0.0, "atoms_near": "N 1.27 0.45 -1.46; N -0.53 2.03 0.37; Mo 2.13 -1.35 0.13; Mo 0.32 2.16 -1.47; Mo -2.29 1.13 -0.65; N -2.56 -0.77 0.00; Mo 0.06 -1.39 2.32; N 0.48 -2.58 0.68; Mo -1.39 -2.40 -0.18; N -1.41 0.05 2.53; N -1.95 0.17 -2.37; N 3.02 0.37 0.72; Mo -1.41 1.94 2.02; N 1.45 0.26 2.98; Mo 3.11 1.13 -1.21; Mo 0.29 -2.78 -2.26"}, "moving_most_across_the_top": "the guest", "at_the_end": {"neighbours": {"Mo": {"count": 6, "shortest_Å": 2.62, "mean_Å": 2.78}, "N": {"count": 3, "shortest_Å": 1.96, "mean_Å": 2.06}}, "charge_e": 0.15, "volume_Å³": 17.6, "moment_μB": 0.0}, "jump_Å": 2.6, "neighbours_left_behind": 6, "other_atoms_that_moved_over_1_Å": [], "band": [[0.0, 0.0], [0.1, 0.21], [0.4, 0.86], [0.8, 1.28], [1.3, 1.1], [1.6, 0.98], [2.0, 0.83], [2.5, 0.04], [2.6, -0.29]], "other_bands'_tops_eV": ["1.30", "1.14 (to no well)", "1.64 (unfinished)", "1.75 (unfinished)", "1.90 (unfinished)"], "moved_with_spin": false, "rise_in_the_cell's_pressure_from_start_to_top_GPa": -0.4}}, {"cell": 2, "solution_energy_eV": {"PBEsol": 0.97, "RPBE": 1.44}, "barrier_eV": {"PBEsol": 1.5, "RPBE": 1.21}, "top_over_the_element_eV": {"PBEsol": 2.46, "RPBE": 2.65}, "end_over_start_eV": {"PBEsol": 1.28, "RPBE": 0.89}, "log10_of_the_hop's_rate_per_s": {"100 °C": {"r²SCAN": -5.1, "PBEsol": -7.3, "RPBE": -3.4, "spread": 3.9}, "400 °C": {"r²SCAN": 3.2, "PBEsol": 1.9, "RPBE": 4.1, "spread": 2.2}}, "host_settled_by_eV": {"r²SCAN": 0.27}, "in_r²SCAN": {"start's_distance_from_the_void_Å": 0.6, "at_the_start": {"neighbours": {"Mo": {"count": 7, "shortest_Å": 2.59, "mean_Å": 2.8}, "N": {"count": 3, "shortest_Å": 2.1, "mean_Å": 2.13}}, "charge_e": -0.03, "volume_Å³": 16.6, "moment_μB": 0.0}, "host_atoms_displaced_over_1_Å_at_the_start": {"N": 1}, "rise_in_the_cell's_pressure_on_insertion_GPa": 0.64, "estimated_change_at_a_relaxed_volume_eV": {"solution_energy": -0.01, "barrier": -0.07}, "at_the_top": {"neighbours": {"Mo": {"count": 5, "shortest_Å": 2.51, "mean_Å": 2.71}, "N": {"count": 2, "shortest_Å": 2.03, "mean_Å": 2.11}}, "charge_e": -0.11, "volume_Å³": 18.2, "moment_μB": 0.0, "atoms_near": "N 0.89 0.73 -1.67; N -0.19 -1.54 1.53; Mo 1.58 -1.89 0.46; Mo -0.12 2.42 0.67; Mo -0.92 0.81 -2.24; Mo -2.63 0.59 0.88; N 0.27 -2.69 -0.88; N 2.23 -0.40 1.91; N -2.69 0.49 -1.16; N -1.32 1.66 2.15; N 2.69 -1.05 -1.05; Mo 1.12 1.16 2.66; Mo 3.43 0.29 0.36; Mo -0.51 -2.12 -2.76; Mo -2.00 -1.90 2.31; N -3.23 -1.34 0.84"}, "moving_most_across_the_top": "N, 4.6 Å from the guest", "at_the_end": {"neighbours": {"Mo": {"count": 6, "shortest_Å": 2.41, "mean_Å": 2.76}, "N": {"count": 3, "shortest_Å": 1.93, "mean_Å": 2.2}}, "charge_e": -0.07, "volume_Å³": 18.5, "moment_μB": 0.0}, "jump_Å": 2.67, "neighbours_left_behind": 7, "other_atoms_that_moved_over_1_Å": ["Mo 1.2", "Mo 1.0"], "band": [[0.0, 0.0], [0.3, 0.19], [0.8, 1.01], [1.2, 1.29], [1.4, 1.4], [1.5, 0.99], [2.2, 0.98], [2.1, 1.09], [2.3, 0.98], [2.5, 0.98], [2.7]], "band's_warnings": ["neb_end_point"], "other_bands'_tops_eV": ["1.44", "1.44", "1.88 (unfinished)", "2.26 (unfinished)"], "moved_with_spin": false, "rise_in_the_cell's_pressure_from_start_to_top_GPa": 1.4}}, {"cell": 2, "solution_energy_eV": {"r²SCAN": 0.63, "PBEsol": 0.44, "RPBE": 0.94}, "barrier_eV": {"r²SCAN": 1.83, "PBEsol": 1.93, "RPBE": 1.56}, "top_over_the_element_eV": {"r²SCAN": 2.47, "PBEsol": 2.38, "RPBE": 2.5}, "end_over_start_eV": {"r²SCAN": 1.76, "PBEsol": 1.84, "RPBE": 1.51}, "log10_of_the_hop's_rate_per_s": {"100 °C": {"r²SCAN": -11.9, "PBEsol": -13.2, "RPBE": -8.2, "spread": 5.0}, "400 °C": {"r²SCAN": -0.6, "PBEsol": -1.3, "RPBE": 1.4, "spread": 2.7}}, "host_settled_in_another_run_by_eV": {"r²SCAN": 0.24}, "in_r²SCAN": {"start's_distance_from_the_void_Å": 1.1, "at_the_start": {"neighbours": {"Mo": {"count": 6, "shortest_Å": 2.32, "mean_Å": 2.7}, "N": {"count": 2, "shortest_Å": 2.09, "mean_Å": 2.1}}, "charge_e": -0.38, "volume_Å³": 18.8, "moment_μB": 0.0, "cell's_moment_μB": 1.2}, "host_atoms_displaced_over_1_Å_at_the_start": {"Mo": 1, "N": 1}, "rise_in_the_cell's_pressure_on_insertion_GPa": 1.9, "estimated_change_at_a_relaxed_volume_eV": {"solution_energy": -0.03, "barrier": -0.13}, "at_the_top": {"neighbours": {"Mo": {"count": 6, "shortest_Å": 2.51, "mean_Å": 2.69}, "N": {"count": 3, "shortest_Å": 2.08, "mean_Å": 2.23}}, "charge_e": -0.29, "volume_Å³": 18.5, "moment_μB": 0.0, "cell's_moment_μB": 0.5}, "moving_most_across_the_top": "the guest", "at_the_end": {"neighbours": {"Mo": {"count": 5, "shortest_Å": 2.46, "mean_Å": 2.62}, "N": {"count": 3, "shortest_Å": 2.02, "mean_Å": 2.09}}, "charge_e": -0.07, "volume_Å³": 17.7, "moment_μB": 0.0}, "jump_Å": 2.63, "neighbours_left_behind": 5, "other_atoms_that_moved_over_1_Å": [], "band": [[0.0, 0.0], [0.2, 0.13], [0.8, 0.77], [1.2, 0.57], [0.9, 0.58], [1.2, 0.67], [1.4, 1.14], [1.6, 1.35], [1.9, 1.56], [2.3, 1.93], [2.6, 1.85]], "other_bands'_tops_eV": ["2.04", "2.77", "2.60 (unfinished)", "2.72 (unfinished)"], "proposed_paths_that_gave_no_band": 1, "moved_with_spin": false, "rise_in_the_cell's_pressure_from_start_to_top_GPa": 1.68}}, {"cell": 3, "solution_energy_eV": {"r²SCAN": 1.62, "PBEsol": 1.28, "RPBE": 1.53}, "barrier_eV": {"r²SCAN": 0.97, "PBEsol": 0.93, "RPBE": 0.97}, "top_over_the_element_eV": {"r²SCAN": 2.59, "PBEsol": 2.22, "RPBE": 2.5}, "end_over_start_eV": {"r²SCAN": 0.13, "PBEsol": 0.2, "RPBE": 0.06}, "log10_of_the_hop's_rate_per_s": {"100 °C": {"r²SCAN": -0.2, "PBEsol": 0.3, "RPBE": -0.2, "spread": 0.5}, "400 °C": {"r²SCAN": 5.9, "PBEsol": 6.2, "RPBE": 5.9, "spread": 0.3}}, "in_r²SCAN": {"start's_distance_from_the_void_Å": 0.7, "at_the_start": {"neighbours": {"Mo": {"count": 5, "shortest_Å": 2.59, "mean_Å": 2.89}, "N": {"count": 3, "shortest_Å": 2.01, "mean_Å": 2.02}}, "charge_e": 0.23, "volume_Å³": 18.2, "moment_μB": 0.0, "cell's_moment_μB": 0.2}, "host_atoms_displaced_over_1_Å_at_the_start": {"Mo": 1, "N": 2}, "rise_in_the_cell's_pressure_on_insertion_GPa": 2.59, "estimated_change_at_a_relaxed_volume_eV": {"solution_energy": -0.13, "barrier": 0.04}, "at_the_top": {"neighbours": {"Mo": {"count": 7, "shortest_Å": 2.46, "mean_Å": 2.96}, "N": {"count": 4, "shortest_Å": 2.01, "mean_Å": 2.24}}, "charge_e": 0.19, "volume_Å³": 17.2, "moment_μB": 0.0}, "moving_most_across_the_top": "the guest", "at_the_end": {"neighbours": {"Mo": {"count": 6, "shortest_Å": 2.54, "mean_Å": 2.65}, "N": {"count": 2, "shortest_Å": 2.01, "mean_Å": 2.02}}, "charge_e": -0.21, "volume_Å³": 17.5, "moment_μB": 0.0}, "jump_Å": 2.14, "neighbours_left_behind": 5, "other_atoms_that_moved_over_1_Å": [], "band": [[0.0, 0.0], [0.1, 0.13], [0.2, 0.29], [0.5, 0.84], [0.9], [1.2, 0.94], [1.7, 0.84], [1.9, 0.75], [2.1, 0.29], [2.1, 0.19], [2.1, 0.13]], "other_bands'_tops_eV": ["1.55 (unfinished)", "1.58 (unfinished)", "1.97 (unfinished)", "2.03 (unfinished)"], "moved_with_spin": false, "rise_in_the_cell's_pressure_from_start_to_top_GPa": -0.52}}, {"cell": 3, "solution_energy_eV": {"r²SCAN": 1.25, "PBEsol": 1.1, "RPBE": 1.35}, "barrier_eV": {"r²SCAN": 1.56, "PBEsol": 1.48}, "top_over_the_element_eV": {"r²SCAN": 2.81, "PBEsol": 2.58, "RPBE": 2.68}, "end_over_start_eV": {"r²SCAN": 1.27, "PBEsol": 0.97, "RPBE": 1.14}, "log10_of_the_hop's_rate_per_s": {"100 °C": {"r²SCAN": -8.2, "PBEsol": -7.1, "RPBE": -5.1, "spread": 3.1}, "400 °C": {"r²SCAN": 1.4, "PBEsol": 2.1, "RPBE": 3.2, "spread": 1.8}}, "host_settled_in_another_run_by_eV": {"r²SCAN": 0.12}, "in_r²SCAN": {"start's_distance_from_the_void_Å": 1.0, "at_the_start": {"neighbours": {"Mo": {"count": 8, "shortest_Å": 2.62, "mean_Å": 2.93}, "N": {"count": 3, "shortest_Å": 2.02, "mean_Å": 2.11}}, "charge_e": -0.01, "volume_Å³": 17.5, "moment_μB": 0.0}, "host_atoms_displaced_over_1_Å_at_the_start": {"N": 2}, "rise_in_the_cell's_pressure_on_insertion_GPa": 1.68, "estimated_change_at_a_relaxed_volume_eV": {"solution_energy": -0.09, "barrier": -0.03}, "at_the_top": {"neighbours": {"Mo": {"count": 6, "shortest_Å": 2.53, "mean_Å": 2.77}, "N": {"count": 2, "shortest_Å": 2.03, "mean_Å": 2.09}}, "charge_e": -0.21, "volume_Å³": 18.7, "moment_μB": 0.0, "atoms_near": "N 1.40 -1.15 0.93; N -0.64 -0.26 -2.04; Mo -0.64 1.41 2.00; Mo -0.91 1.73 -1.74; Mo 0.57 -2.51 -0.59; Mo 1.99 0.70 1.76; N -1.32 -2.38 0.49; Mo 1.13 2.63 0.13; N 2.10 -1.31 -1.64; N 1.41 1.99 -1.83; N -0.97 3.06 -0.14; Mo 0.78 -1.60 2.68; N 0.36 0.24 3.21; Mo -2.68 2.12 0.31; Mo 3.13 0.72 -1.28; N -2.59 1.13 2.08"}, "moving_most_across_the_top": "Mo, 2.5 Å from the guest", "at_the_end": {"neighbours": {"Mo": {"count": 6, "shortest_Å": 2.59, "mean_Å": 2.66}, "N": {"count": 2, "shortest_Å": 1.94, "mean_Å": 2.0}}, "charge_e": -0.04, "volume_Å³": 16.0, "moment_μB": 0.0}, "jump_Å": 2.86, "neighbours_left_behind": 7, "other_atoms_that_moved_over_1_Å": [], "band": [[0.0, 0.0], [0.1, 0.07], [0.5, 0.46], [0.7, 0.74], [1.4, 0.68], [1.5, 0.89], [1.7, 1.54], [2.1, 1.19], [2.5, 1.14], [2.8, 1.19], [2.9, 1.3]], "band's_warnings": ["neb_end_point"], "other_bands'_tops_eV": ["1.85", "1.95 (unfinished)", "2.28 (unfinished)", "2.49 (unfinished)", "2.58 (unfinished)", "2.96 (unfinished)"], "moved_with_spin": false, "rise_in_the_cell's_pressure_from_start_to_top_GPa": 0.37}}], "run_times": ["a search for paths on the learned potential PET-MAD-S 1.6 (113 atoms): 5,399 s on 16 vCPUs (AMD EPYC).", "r²SCAN relaxations and elastic bands in our DFT code, for a guest in a void, 17 runs (113 atoms): 42 to 210 s each on one H200.", "searches for saddles and their ends with a learned potential, and not DFT, 9 runs (113 atoms): 66 to 175 s each on one shared H100.", "r²SCAN relaxations and elastic bands in our DFT code, for a guest in a void, 3 runs (113 atoms): 47 to 102 s each on one H100.", "a search for paths on the learned potential PET-MAD-S 1.6, 4 runs (113 atoms): 1,674 to 3,332 s each on 4 vCPUs (AMD EPYC, Intel Xeon).", "searches for lower electronic states, and single points in r²SCAN, PBEsol and RPBE, in our DFT code (113 atoms): 104 s on one H100.", "searches for lower electronic states, and single points in r²SCAN, PBEsol and RPBE, in our DFT code, 6 runs (112 to 113 atoms): 35 to 144 s each on one H200.", "r²SCAN relaxation of an element's crystal in our DFT code (1 atoms): 9 s on 8 vCPUs (AMD EPYC).", "PBEsol relaxation of an element's crystal in our DFT code (1 atoms): 7 s on 8 vCPUs (AMD EPYC).", "RPBE relaxation of an element's crystal in our DFT code (1 atoms): 7 s on 8 vCPUs (AMD EPYC).", "searches for lower electronic states, and single points in r²SCAN, PBEsol and RPBE, in our DFT code, 3 runs (112 atoms): 1,037 to 2,302 s each on 16 vCPUs (Intel Xeon)."]}